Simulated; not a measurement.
{"formula": "La2RuGe", "space_group": "P2_1/m", "property": "orbital make-up of the electronic states", "method": {"name": "r²SCAN, with Löwdin's projections of the states", "program": "our DFT code", "known_error": "In our tests on 61 crystals, our DFT code and VASP agreed within 0.05 eV on a centre and 1 point on a share nine times in ten, but another choice of orbitals often changes a share by 10 to 60% of itself, and typically moves a centre by 0.1 eV, or by 0.3 for an early metal's d and 0.7 for a metal's p."}, "notes": ["Our DFT code projects the states on free atoms' orbitals, made orthogonal by Löwdin's method, and our own script averages over energy, so counts and shares are approximate.", "A shell's centre is the mean energy of the middle 80% of its filled states, over all its element's atoms, and its marks are the means around their 10% and 90% points. Its count includes its share of the bonds, so a formally empty shell has one too.", "Energies are from the Fermi level, and states are counted down to −12 eV, or −17 for La 5d, Ge 4s and Ge 4p. A shell may have gaps between its marks, so its centre is a mean and needn't be a level. Weight in a distant band can pull a mark far out, and the centre too.", "Densities of states are of both spins, and are converged to about 5%, except beside narrow peaks and in dips. Those at the Fermi level are averaged over about 0.1 eV, so beside a steep edge they take in its tail.", "The rest of the states lies in shells that aren't named, such as most elements' outer s, or in no orbital, as between the atoms. Most metals' empty p shells aren't projected on, so their neighbours' counts and shares take in part of that weight.", "The d shell of La is wide enough to take in part of the neighbours' states, so its weight in the filled states and at the Fermi level can be too high.", "The f shell of La is empty in the free atom, so its count is mixed in from other states, and its weight in the filled states and at the Fermi level depends much on the projection."], "structure": {"cell": {"a": 6.245, "b": 3.885, "c": 8.983, "beta": 110.06}, "sites": [["La", "2e", 0.1937, 0.25, 0.411], ["La", "2e", 0.72, 0.25, 0.9488], ["Ru", "2e", 0.1134, 0.25, 0.7844], ["Ge", "2e", 0.6604, 0.25, 0.2851]], "relaxed_in": "r²SCAN", "starting_structure": "a calculated one from the Alexandria database"}, "values": {"filled_shells": {"La 5d": {"electrons_per_atom": 2.1, "centre_eV": -1.92, "lower_mark_eV": -5.2, "upper_mark_eV": -0.3}, "La 4f": {"electrons_per_atom": 0.2, "centre_eV": -1.48, "lower_mark_eV": -3.1, "upper_mark_eV": -0.2}, "Ru 4d": {"electrons_per_atom": 7.4, "centre_eV": -1.97, "lower_mark_eV": -3.1, "upper_mark_eV": -0.9}, "Ge 4s": {"electrons_per_atom": 1.4, "centre_eV": -8.49, "lower_mark_eV": -8.8, "upper_mark_eV": -5.9}, "Ge 4p": {"electrons_per_atom": 2.8, "centre_eV": -2.45, "lower_mark_eV": -3.6, "upper_mark_eV": -0.6}}, "states_at_the_fermi_level_per_eV_per_atom": 0.75, "mean_states_per_eV_per_atom_in_ranges_from_the_fermi_level": {"−1.5 to 0 eV": 0.81, "−0.3 to 0 eV": 0.69, "0 to 0.3 eV": 0.88, "0 to 1.5 eV": 0.94}, "shares_at_the_fermi_level_percent": {"La 5d": 44, "Ru 4d": 17, "Ge 4p": 16, "La 4f": 6, "Ge 4s": 2, "the rest": 15}, "states_at_the_fermi_level_per_eV_per_atom_of_its_element": {"La 5d": 0.66, "La 4f": 0.095, "Ru 4d": 0.5, "Ge 4s": 0.06, "Ge 4p": 0.48}}, "ground_state": {"method": "r²SCAN", "program": "our DFT code", "energy_above_hull_meV_per_atom": 97, "magnetic_order": "none"}, "notes_on_the_results": {"notes": ["Within 1.5 eV of the Fermi level the density of states, per eV and atom and averaged over about 0.1 eV, is highest (1.46) at the lower end of that range. Within 1.5 eV of the Fermi level it is lowest (0.64) at −0.60 eV."]}, "run_times": {"this_property": ["Our DFT code, r²SCAN single point with density of states (8 atoms, 270 k-points, 1,496-point k-mesh for the density of states): 36 s on 16 vCPUs (AMD EPYC)."]}}